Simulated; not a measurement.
{"formula": "La3YCu4", "space_group": "P4/mmm", "property": "relaxed structure and formation energy", "method": {"name": "r²SCAN", "program": "dft", "known_error": "On alloys and other crystals with few anions or none in our tests, it missed measured formation enthalpies by 0.05 eV per atom and volumes by 1.5% on average. Its competing phases and elements may have used any of our builds. Put on one zero, their energies agreed within 0.13 meV per atom in nine of ten, but about one magnetic run in fifty ended in another state."}, "notes": ["A learned potential took the relaxation's first steps, and DFT finished it. No distortion of lower symmetry was looked for, except any that an order of spins or orbitals brings, so the crystal may be unstable against one.", "The hull is built from a list of measured and predicted phases of these elements, in the same method. Most of those were relaxed by a learned potential and then loosely by DFT, which in a few left the potential's cell as it was.", "In our tests the cohesive energies of 22 transition metals missed by 0.4 eV per atom on average, and a compound carries its elements' errors in proportion.", "The states at the Fermi level are averaged over about 0.1 eV.", "A label such as La1 counts that element's sites, in the structure's order.", "The formation energy is relative to double hcp La, hcp Y (ferromagnetic in r²SCAN, unlike the real metal; the moments lower that metal by about 40 meV per Y atom) and fcc Cu.", "Our list of phases has no other structure of this formula, so none was compared."], "values": {"formation_energy_eV_per_atom": -0.133, "energy_above_hull_meV_per_atom": 49, "cohesive_energy_eV_per_atom": 4.07, "band_gap_eV": 0.0, "states_at_fermi_level_per_eV_per_atom": 0.69, "unenhanced_sommerfeld_coefficient_mJ_per_K2_per_mol_of_atoms": 1.64, "density_g_per_cm3": 6.77, "volume_Å3_per_atom": 23.31, "magnetic_order": "none", "dimensions_of_bonding": 3, "is_polar": false, "nearest_neighbours_Å": {"Y–Cu": 2.98, "La–Cu": 3.14}, "neighbours": {"La1": "8 Cu at 3.14 Å and 6 La (4 at 3.59 and 2 at 3.70 Å)", "La2": "8 Cu (4 at 3.14 and 4 at 3.22 Å), 1 Y at 3.53 Å and 5 La (4 at 3.59 and 1 at 3.70 Å)", "Y": "8 Cu at 2.98 Å, 2 La at 3.53 Å and 4 Y at 3.59 Å", "Cu1": "8 La at 3.14 Å", "Cu2": "4 Y at 2.98 Å, 1 Cu at 3.12 Å and 4 La at 3.22 Å"}, "lowest_mixture_of_other_formulas": [{"formula": "LaCu", "space_group": "Pnma", "share_of_atoms": 0.75, "formation_energy_eV_per_atom": -0.162, "structure_is_from": "the Materials Project"}, {"formula": "YCu", "space_group": "Pnma", "share_of_atoms": 0.25, "formation_energy_eV_per_atom": -0.242, "structure_is_from": "the Materials Project"}], "energy_above_that_mixture_meV_per_atom": 49}, "structure": {"cell": {"a": 3.591, "c": 14.461}, "sites": [["La", "1a", 0, 0, 0], ["La", "2g", 0, 0, 0.2557], ["Y", "1b", 0, 0, 0.5], ["Cu", "2h", 0.5, 0.5, 0.1274], ["Cu", "2h", 0.5, 0.5, 0.3923]], "relaxed_in": "r²SCAN", "before_relaxation": {"source": "a calculated one from the Alexandria database", "space_group": "P4/mmm", "cell": {"a": 3.597, "c": 14.547}, "sites": [["La", "1a", 0, 0, 0], ["La", "2g", 0, 0, 0.2551], ["Y", "1b", 0, 0, 0.5], ["Cu", "2h", 0.5, 0.5, 0.1273], ["Cu", "2h", 0.5, 0.5, 0.3896]]}}, "notes_on_the_results": {"notes": ["No lower state came from starting with parallel or opposed spins."]}, "run_times": {"relaxation_and_ground_state": ["The learned potential PET-MAD, first guess at the structure, which DFT may not use (8 atoms): 11 s on 4 vCPUs (AMD EPYC).", "r²SCAN single point, 12 runs: from 6 s (8 atoms, 196 k-points, light settings) to 37 s (16 atoms, 100 k-points, spin-polarised, light settings) on 4 vCPUs (AMD EPYC), summing to 3.7 min.", "r²SCAN single point (16 atoms, 128 k-points, spin-polarised, light settings): 17 s on 16 vCPUs (AMD EPYC).", "r²SCAN relaxation (8 atoms, 256 k-points, 5 steps): 27 s on 4 vCPUs (AMD EPYC).", "r²SCAN single point with band energies (8 atoms, 256 k-points, bands at 141 k-points): 10 s on 16 vCPUs (AMD EPYC).", "Together these used 25 vCPU-minutes."]}}